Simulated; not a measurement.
{"formula": "La10Sn3Ge3", "space_group": "P-62m", "property": "electric field gradients and quadrupole couplings", "method": {"name": "r²SCAN", "program": "dft", "known_error": "In our tests on 74 crystals, none a known magnet or with a U, 83 quadrupole couplings lay typically 10% from the measured ones, but small ones can be far off, and in four salts with nearly degenerate d orbitals Fe's Mössbauer splittings were mostly 1.6 to 3 times too large."}, "notes": ["The gradients are for atoms at rest. Vzz is the tensor's principal value of largest size. A coupling is the size of eQVzz/h, for the isotope's tabulated quadrupole moment Q (Stone, IAEA, INDC(NDS)-0833, 2021). A site's number counts its element's sites in the structure's order.", "Spin–orbit coupling is left out, which can move the gradients at and beside Sn. In our tests it moved some heavy elements' by next to nothing, and Bi's in Bi₂Se₃ by over half.", "The gradients are those of the magnetic state, whose order, uneven filling of the orbitals or slight distortion can give a site a gradient or an asymmetry that the structure's symmetry forbids. Where it makes a site's atoms differ, the largest is given. An NQR line leaves out the hyperfine field of that order, which would split it.", "The remaining notes are on the crystal's structure and ground state.", "r²SCAN can give a metal moments that are too large, or that the real one lacks, and can choose the wrong order."], "caution": "Some of these results are doubtful; see the notes after them.", "values": {"sites": {"La1": {"Vzz_1e21_V_per_m2": -9.11, "asymmetry": 0.53, "Vzz_axis": "at right angles to c", "isotope": "139La", "quadrupole_coupling_size_MHz": 45.4, "highest_NQR_line_MHz": 9.45}, "La2": {"Vzz_1e21_V_per_m2": -11.5, "asymmetry": 0.45, "Vzz_axis": "at right angles to c (towards a neighbouring Ge)", "isotope": "139La", "quadrupole_coupling_size_MHz": 57.1, "highest_NQR_line_MHz": 12.0}, "La3": {"Vzz_1e21_V_per_m2": 12.9, "asymmetry": 0.0, "Vzz_axis": "along c (towards a neighbouring La)", "isotope": "139La", "quadrupole_coupling_size_MHz": 64.2, "highest_NQR_line_MHz": 13.8}, "Sn": {"Vzz_1e21_V_per_m2": 6.58, "asymmetry": 0.47}, "Ge": {"Vzz_1e21_V_per_m2": 5.18, "asymmetry": 0.99, "isotope": "73Ge", "quadrupole_coupling_size_MHz": 24.5, "highest_NQR_line_MHz": 3.74}}}, "structure": {"cell": {"a": 9.38, "c": 6.824}, "sites": [["La", "3f", 0.2641, 0, 0], ["La", "3g", 0.7413, 0, 0.5], ["La", "4h", "1/3", "2/3", 0.2739], ["Sn", "3f", 0.6145, 0, 0], ["Ge", "3g", 0.3785, 0, 0.5]], "relaxed_in": "r²SCAN", "starting_structure": "a calculated one from the Alexandria database"}, "ground_state": {"method": "r²SCAN", "program": "dft", "energy_above_hull_meV_per_atom": 54, "magnetic_order": "ferromagnetic", "kind_of_order_is_decided_in_this_method": false}, "notes_on_the_results": {"notes": ["At Sn and Ge, a coarser mesh of k-points may change the gradient by up to a quarter, or by 0.04 × 10²¹ V/m² where it is small.", "Where the asymmetry is near 1, Vzz's sign and axis say little.", "The remaining notes are on the crystal's structure and ground state.", "The magnetic order is undecided, since the lowest states are too close to rank with confidence."]}, "run_times": {"this_property": ["r²SCAN single point with electric field gradients, 2 runs (16 atoms, spin-polarised): 93 s (216 k-points) and 2.5 min (490 k-points) on 16 vCPUs."]}}